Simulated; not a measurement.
{"subject": "A step of wet etching: the Ge–Ge bond of GeH(OH)₂–GeH₃, attacked in water by water, with 3 further water molecules", "context": "The cluster is a free molecule that stands for one site of germanium, with no lattice to hold it. The etchant is met in rinses and every aqueous bath. Clusters and etchants are crossed systematically, so this needn't be a workable etch, and one step's rate isn't a film's etch rate.", "cluster_smiles": "[OH][GeH:1]([OH])[GeH3:2]", "etchant_smiles": "[OH2:3]", "numbered_atoms": "1 is the centre, 2 leaves it, and 3 or an atom like it attacks. Protons on N, O, S and halogens are free to move, so the names are of the starting forms.", "total_charge": 0, "method": {"search": "A learned potential (OrbMol-v2), with a correction for the solvent that we fitted to DFT, searched at random for the complexes, intermediates and saddles, with protons passing directly or by way of the other molecules. It kept only paths on which the named etchant breaks the named bond, though a water may bind the centre too, and which leave the cluster's other bonds whole. So an attack by another of the molecules, on another bond or on a capping group may be faster. Most of that search ran on a quicker network that we taught to copy the potential, which then refined the lowest. All structures are closed shells, so no path by way of radicals, or of the solid's own electrons and holes, was searched.", "structures_and_vibrations": "B3LYP-D4 in PySCF, in a C-PCM continuum of water with SMD's radii (but at least 2 Å for metals), then converged the lowest candidates, followed each saddle downhill to both its ends by relaxations in short steps, and gave the vibrations, by differences of its forces. Its basis is def2-SVP on H to F, and def2-TZVP on heavier atoms without the main groups' f functions, with diffuse functions on N, chalcogens and halogens. Every structure, vibration and energy here is from DFT or beyond. ", "energies": "Final energies are single points by PySCF, in the def2-TZVPD basis with density fitting, in SMD's continuum of water at 25 °C, with SMD18's radii for Br and I and at least 2 Å for each metal. Elements past Kr have def2's scalar-relativistic core potentials, and there is no other relativity, no spin–orbit coupling and no counterpoise correction. The second continuum is C-PCM, with 1.2 times the van der Waals radii (1.32 Å for H, and at least 2.4 Å for metals) and no surface tensions. The values in a vacuum are on the same structures. There most ions with two or more negative charges don't bind their last electrons, which only the basis holds in. CCSD(T) is a composite estimate of its basis limit in a vacuum, with ωB97M-V's solvation energy added: Hartree–Fock in quadruple zeta, MP2's correlation extrapolated from triple and quadruple zeta (both by PySCF), and Psi4's DLPNO-CCSD(T) less its local MP2 in triple zeta, with its normal cut-offs, but for a tight one on pairs and looser ones on triples. The bases are jun-cc-pV(n+d)Z for H, B to F and Al to Cl, cc-pwCVnZ for the d block, and aug-cc-pwCVnZ less its highest diffuse shell for the heavier p block, with core potentials from Cu on. The d block's outer cores and the heavier p block's d shells are correlated, and other cores are frozen. On 14 small reactions of ours, the local approximation was 0.014 eV (0.6% of their mean size) from canonical CCSD(T) on average, and at most 0.04 eV (3%), and bound every complex a little too weakly.", "charges_and_bond_orders": "Charges, Wiberg's bond orders (both in intrinsic atomic orbitals) and frontier levels are ωB97M-V's in SMD. Atoms are numbered by their lines in that point's own structure, and angles are in degrees.", "free_energies": "A free energy adds to each method's energy the zero-point and thermal terms of a rigid rotor and harmonic oscillator, with Grimme's free-rotor entropy for soft modes, at 1 mol/L. Each state is the lowest arrangement that was found for it, with no symmetry number or entropy of conformers, so values are for one bond. Changes of conformer and of hydrogen bonds, the moves of protons away from an intermediate's centre or within the reactants' and products' complexes, and a metal's uptake of water are all taken to be fast.", "barriers_and_rates": "The barrier is the largest rise in free energy along the path, from the separate reactants, their complex, or any intermediate that is reached before that rise's top. B3LYP-D4, with estimated thermal terms, judges which minima off the path are so reached. But where such a minimum seemed deep enough to raise the barrier, and its way in lay within about 30 kJ/mol of that top, ωB97M-V at 25 °C settles it for all methods. Every method's barrier is along the path that is lowest by ωB97M-V, which needn't be its own lowest. Rates are Eyring's, with no tunnelling or recrossing. The continuum is that of pure water at 25 °C at every temperature, which is a rough stand-in for a hot or concentrated bath, and its own entropy is counted in the energy. Bringing molecules together costs a gas's entropy here, so a barrier from the separate reactants probably grows too fast with temperature, by roughly 15 kJ/mol in 100 K, and these rates give no reliable activation energy."}, "known_errors": "These calculations missed their check against measurements, in every method. On 31 measured rates of molecules in water, ωB97M-V's barriers are 13 kJ/mol (17%) off on average, which is over a hundredfold in rate. It orders 49 of 53 clearly different pairs of molecules' rates rightly, but its differences are about as far off as the measured ones are large. Against 19 etch rates of Si, Ge and their compounds, each taken as one site's barrier, it's 27 kJ/mol (30%) off, and orders only 16 of 21 clear pairs rightly, so it doesn't predict selectivities. Its 22 activation energies are 30 kJ/mol (51%) too low on average. No molecule tested an oxidation, fluoride's attack on Si, or any bond of Si or Ge but Si–O, and nothing tested HfO₂, ZrO₂, a low-k film or any III–V compound but AlN. For bonds of Ge, ωB97M-V rightly makes SiGe slower than Si in TMAH, but with a barrier 40 kJ/mol (46%) too high. That of Ge in H₂O₂ is 57 (83%) too high, which wrongly makes it slower than Si there, though it really etches far faster. In our own tests, three new searches in place of the one, with an earlier and less thorough way of following them up, moved 102 barriers by 4 kJ/mol (6%) on average, 13 of them by over 10, and by at most 26. Converging and vibrating the structures again in a triple-zeta basis on every atom moved 21 smaller cases' barriers by 1.2 kJ/mol (1.4%) on average, and by at most 4. The forces leave out the grid's response. Adding it, on a finer grid, moved 34 structures' free energies by 0.3 kJ/mol on average (0.4% of a typical barrier), and by at most 3.", "separate_reactants": {"about": "The zero of every level is the cluster alone at 1 mol/L, and the etchant together with its waters at 13.8 mol/L, which is pure water's 55.3 shared among such clusters, each in the continuum.", "cluster": {"centre": "Ge2", "centre's_charge": 1.05, "centre's_neighbours": [{"atoms": "Ge2–Ge4", "group": "GeH₃, which leaves", "length_ang": 2.439, "bond_order": 0.94, "charge": 0.25}, {"atoms": "Ge2–O1", "group": "OH", "length_ang": 1.823, "bond_order": 0.74, "charge": -0.89, "hydrogen_bonds_accepted": 0, "angle_from_the_leaving_atom": 111}, {"atoms": "Ge2–O3", "group": "OH", "length_ang": 1.823, "bond_order": 0.74, "charge": -0.89, "hydrogen_bonds_accepted": 0, "angle_from_the_leaving_atom": 111}, {"atoms": "Ge2–H6", "group": "H", "length_ang": 1.534, "bond_order": 0.93, "charge": -0.1, "angle_from_the_leaving_atom": 121}], "highest_filled_eV": -9.793, "lowest_empty_eV": 1.009}, "etchant_with_its_waters": {"molecules": "4 H₂O", "highest_filled_eV": -11.552}}, "mechanism": "direct: no adduct of the new group was found to lie on the path", "lowest_path_found": [{"point": "the reactants' complex", "molecules": "Ge₂H₆O₂ + 4 H₂O", "free_energy_at_25_C_kJ_per_mol": {"ωB97M-V": 13.1, "PBE0-D3(BJ)": 8.8, "r²SCAN-D4": 7.9, "LC-ωPBE-D3(BJ)": 12.9, "ωB97M-V in C-PCM": 9.3}, "energy_without_thermal_terms_by_ωB97M-V_kJ_per_mol": -36.1, "centre": "Ge2", "centre's_charge": 1.02, "centre's_neighbours": [{"atoms": "Ge2–Ge4", "group": "GeH₃, which leaves", "length_ang": 2.434, "bond_order": 0.95, "charge": 0.27}, {"atoms": "Ge2–O1", "group": "OH", "length_ang": 1.823, "bond_order": 0.74, "charge": -0.86, "hydrogen_bonds_accepted": 1, "angle_from_the_leaving_atom": 106}, {"atoms": "Ge2–O3", "group": "OH", "length_ang": 1.822, "bond_order": 0.74, "charge": -0.86, "hydrogen_bonds_accepted": 1, "angle_from_the_leaving_atom": 111}, {"atoms": "Ge2–H10", "group": "H", "length_ang": 1.538, "bond_order": 0.92, "charge": -0.1, "angle_from_the_leaving_atom": 121}]}, {"point": "saddle 1", "what": "Between the two ends of its descents, Ge2–O8 forms, Ge2–Ge4 breaks and H19 moves from O8 to O5.", "unstable_mode_per_cm": "112i", "that_mode_mostly_changes": ["Ge2–Ge4"], "free_energy_at_25_C_kJ_per_mol": {"ωB97M-V": 145.3, "PBE0-D3(BJ)": 139.5, "r²SCAN-D4": 132.5, "LC-ωPBE-D3(BJ)": 159.9, "ωB97M-V in C-PCM": 146.1}, "energy_without_thermal_terms_by_ωB97M-V_kJ_per_mol": 96.3, "centre": "Ge2", "centre's_charge": 1.45, "centre's_neighbours": [{"atoms": "Ge2–Ge4", "group": "GeH₃, which leaves", "length_ang": 3.37, "bond_order": 0.17, "charge": -0.38}, {"atoms": "Ge2–O1", "group": "OH", "length_ang": 1.8, "bond_order": 0.74, "charge": -0.83, "hydrogen_bonds_accepted": 1, "angle_from_the_leaving_atom": 77}, {"atoms": "Ge2–O3", "group": "OH", "length_ang": 1.806, "bond_order": 0.72, "charge": -0.83, "hydrogen_bonds_accepted": 1, "angle_from_the_leaving_atom": 77}, {"atoms": "Ge2–O8", "group": "OH", "length_ang": 1.823, "bond_order": 0.69, "charge": -0.82, "hydrogen_bonds_accepted": 1, "angle_from_the_leaving_atom": 171}, {"atoms": "Ge2–H10", "group": "H", "length_ang": 1.521, "bond_order": 0.88, "charge": -0.08, "angle_from_the_leaving_atom": 81}], "other_changing_bonds": [{"atoms": "O5–H19", "length_ang": 1.021, "bond_order": 0.66}], "other_imaginary_modes_counted_as_real_per_cm": ["50i"]}, {"point": "intermediate 1", "what": "an intermediate with the bond broken and a new group on the centre", "molecules": "GeH₄O₃ + GeH₃⁻ + H₃O⁺ + 2 H₂O", "free_energy_at_25_C_kJ_per_mol": {"ωB97M-V": 134.9, "PBE0-D3(BJ)": 127.9, "r²SCAN-D4": 123.0, "LC-ωPBE-D3(BJ)": 149.6, "ωB97M-V in C-PCM": 144.1}, "energy_without_thermal_terms_by_ωB97M-V_kJ_per_mol": 89.2, "centre": "Ge2", "centre's_charge": 1.49, "centre's_neighbours": [{"atoms": "Ge2–Ge4", "group": "GeH₃, which leaves", "length_ang": 4.414, "bond_order": 0, "charge": -0.34}, {"atoms": "Ge2–O1", "group": "OH", "length_ang": 1.824, "bond_order": 0.67, "charge": -0.83, "hydrogen_bonds_accepted": 1, "angle_from_the_leaving_atom": 86}, {"atoms": "Ge2–O3", "group": "OH", "length_ang": 1.779, "bond_order": 0.81, "charge": -0.89, "hydrogen_bonds_accepted": 0, "angle_from_the_leaving_atom": 44}, {"atoms": "Ge2–O7", "group": "OH", "length_ang": 1.777, "bond_order": 0.8, "charge": -0.89, "hydrogen_bonds_accepted": 0, "angle_from_the_leaving_atom": 83}, {"atoms": "Ge2–H10", "group": "H", "length_ang": 1.52, "bond_order": 0.91, "charge": -0.09, "angle_from_the_leaving_atom": 153}], "imaginary_modes_counted_as_real_per_cm": ["2i"]}, {"point": "saddle 2", "what": "Between the two ends of its descents, H19 moves from O6 to O7 and H20 moves from O7 to Ge4.", "unstable_mode_per_cm": "1323i", "that_mode_mostly_changes": ["O7–H20", "Ge4–H20"], "free_energy_at_25_C_kJ_per_mol": {"ωB97M-V": 147.6, "PBE0-D3(BJ)": 135.1, "r²SCAN-D4": 120.0, "LC-ωPBE-D3(BJ)": 153.1, "ωB97M-V in C-PCM": 149.4}, "energy_without_thermal_terms_by_ωB97M-V_kJ_per_mol": 113.1, "centre": "Ge2", "centre's_charge": 1.49, "centre's_neighbours": [{"atoms": "Ge2–Ge4", "group": "GeH₃, which leaves", "length_ang": 4.162, "bond_order": 0, "charge": -0.12}, {"atoms": "Ge2–O1", "group": "OH", "length_ang": 1.811, "bond_order": 0.71, "charge": -0.85, "hydrogen_bonds_accepted": 1, "angle_from_the_leaving_atom": 75}, {"atoms": "Ge2–O3", "group": "OH", "length_ang": 1.811, "bond_order": 0.72, "charge": -0.84, "hydrogen_bonds_accepted": 1, "angle_from_the_leaving_atom": 143}, {"atoms": "Ge2–O7", "group": "OH", "length_ang": 1.763, "bond_order": 0.84, "charge": -0.89, "hydrogen_bonds_accepted": 1, "angle_from_the_leaving_atom": 42}, {"atoms": "Ge2–H10", "group": "H", "length_ang": 1.526, "bond_order": 0.88, "charge": -0.1, "angle_from_the_leaving_atom": 101}], "other_changing_bonds": [{"atoms": "Ge4–H20", "length_ang": 1.855, "bond_order": 0.54}, {"atoms": "O6–H19", "length_ang": 1.067, "bond_order": 0.58}, {"atoms": "O7–H19", "length_ang": 1.438, "bond_order": 0.25}, {"atoms": "O7–H20", "length_ang": 1.244, "bond_order": 0.39}]}, {"point": "the products' complex", "molecules": "GeH₄O₃ + GeH₄ + 3 H₂O", "free_energy_at_25_C_kJ_per_mol": {"ωB97M-V": 7.4, "PBE0-D3(BJ)": 16.5, "r²SCAN-D4": 6.2, "LC-ωPBE-D3(BJ)": 9.2, "ωB97M-V in C-PCM": 5.9}, "energy_without_thermal_terms_by_ωB97M-V_kJ_per_mol": -31.1, "centre": "Ge2", "centre's_charge": 1.49, "centre's_neighbours": [{"atoms": "Ge2–Ge4", "group": "GeH₄, which leaves", "length_ang": 4.263, "bond_order": 0, "charge": 0.39}, {"atoms": "Ge2–O1", "group": "OH", "length_ang": 1.778, "bond_order": 0.81, "charge": -0.9, "hydrogen_bonds_accepted": 0}, {"atoms": "Ge2–O3", "group": "OH", "length_ang": 1.814, "bond_order": 0.7, "charge": -0.85, "hydrogen_bonds_accepted": 1}, {"atoms": "Ge2–O7", "group": "OH", "length_ang": 1.783, "bond_order": 0.79, "charge": -0.89, "hydrogen_bonds_accepted": 0}, {"atoms": "Ge2–H10", "group": "H", "length_ang": 1.521, "bond_order": 0.9, "charge": -0.09}], "imaginary_modes_counted_as_real_per_cm": ["40i"]}], "barrier": {"at_25_C_kJ_per_mol": {"ωB97M-V": 147.6, "PBE0-D3(BJ)": 139.5, "r²SCAN-D4": 132.5, "LC-ωPBE-D3(BJ)": 159.9, "ωB97M-V in C-PCM": 149.4}, "range_over_the_methods_kJ_per_mol": 27.4, "that_range_as_percent_of_ωB97M-V's_barrier": 19, "by_ωB97M-V_it_runs": "from the separate reactants to saddle 2", "its_parts_by_ωB97M-V_kJ_per_mol": {"energy_in_a_vacuum": 115.2, "the_continuum": -2.2, "zero_point_energy": -11.9, "thermal_enthalpy": -2.9, "minus_T_times_entropy": 49.2}, "the_same_rise_by_the_structures'_B3LYP-D4_kJ_per_mol": 143.9}, "rates": [{"celsius": 25, "barrier_by_ωB97M-V_kJ_per_mol": 147.6, "log10_of_the_rate_per_second_in_pure_water": {"ωB97M-V": -13.1, "PBE0-D3(BJ)": -11.6, "r²SCAN-D4": -10.4, "LC-ωPBE-D3(BJ)": -15.2, "ωB97M-V in C-PCM": -13.4}}, {"celsius": 80, "barrier_by_ωB97M-V_kJ_per_mol": 157.2, "log10_of_the_rate_per_second_in_pure_water": {"ωB97M-V": -10.4, "PBE0-D3(BJ)": -9.2, "r²SCAN-D4": -8.2, "LC-ωPBE-D3(BJ)": -12.2, "ωB97M-V in C-PCM": -10.7}}, {"celsius": 160, "barrier_by_ωB97M-V_kJ_per_mol": 171.3, "log10_of_the_rate_per_second_in_pure_water": {"ωB97M-V": -7.7, "PBE0-D3(BJ)": -6.8, "r²SCAN-D4": -6.0, "LC-ωPBE-D3(BJ)": -9.3, "ωB97M-V in C-PCM": -7.9}}], "another_path": {"mechanism": "associative: the centre takes a new group, and the bond breaks afterwards", "points": ["the reactants' complex", {"point": "saddle 3", "what": "Between the two ends of its descents, Ge2–O8 forms, H16 moves from O5 to O7 and H18 moves from O8 to O5.", "unstable_mode_per_cm": "758i", "that_mode_mostly_changes": ["O5–H16", "O7–H16"], "free_energy_at_25_C_kJ_per_mol": {"ωB97M-V": 101.7, "PBE0-D3(BJ)": 92.8, "r²SCAN-D4": 79.1, "LC-ωPBE-D3(BJ)": 101.5, "ωB97M-V in C-PCM": 98.6}, "energy_without_thermal_terms_by_ωB97M-V_kJ_per_mol": 50.9, "note": "By ωB97M-V, with the thermal terms, it lies under a neighbouring minimum, and so is no barrier from that side.", "centre": "Ge2", "centre's_charge": 1.01, "centre's_neighbours": [{"atoms": "Ge2–Ge4", "group": "GeH₃, which leaves", "length_ang": 2.434, "bond_order": 0.94, "charge": 0.25}, {"atoms": "Ge2–O1", "group": "OH", "length_ang": 1.954, "bond_order": 0.53, "charge": -0.9, "hydrogen_bonds_accepted": 1, "angle_from_the_leaving_atom": 100}, {"atoms": "Ge2–O3", "group": "OH", "length_ang": 1.877, "bond_order": 0.64, "charge": -0.84, "hydrogen_bonds_accepted": 1, "angle_from_the_leaving_atom": 113}, {"atoms": "Ge2–O8", "group": "OH", "length_ang": 2.058, "bond_order": 0.43, "charge": -0.88, "hydrogen_bonds_accepted": 1, "angle_from_the_leaving_atom": 95}, {"atoms": "Ge2–H10", "group": "H", "length_ang": 1.541, "bond_order": 0.89, "charge": -0.13, "angle_from_the_leaving_atom": 126}], "other_changing_bonds": [{"atoms": "O5–H16", "length_ang": 1.241, "bond_order": 0.4}, {"atoms": "O5–H18", "length_ang": 1.065, "bond_order": 0.59}, {"atoms": "O7–H16", "length_ang": 1.189, "bond_order": 0.45}, {"atoms": "O8–H18", "length_ang": 1.448, "bond_order": 0.25}]}, {"point": "intermediate 2", "what": "an adduct", "molecules": "Ge₂H₇O₃⁻ + H₃O⁺ + 2 H₂O", "free_energy_at_25_C_kJ_per_mol": {"ωB97M-V": 103.4, "PBE0-D3(BJ)": 96.7, "r²SCAN-D4": 84.7, "LC-ωPBE-D3(BJ)": 105.4, "ωB97M-V in C-PCM": 101.4}, "energy_without_thermal_terms_by_ωB97M-V_kJ_per_mol": 45.3, "centre": "Ge2", "centre's_charge": 1.02, "centre's_neighbours": [{"atoms": "Ge2–Ge4", "group": "GeH₃, which leaves", "length_ang": 2.435, "bond_order": 0.94, "charge": 0.24}, {"atoms": "Ge2–O1", "group": "OH", "length_ang": 1.977, "bond_order": 0.51, "charge": -0.9, "hydrogen_bonds_accepted": 1, "angle_from_the_leaving_atom": 98}, {"atoms": "Ge2–O3", "group": "OH", "length_ang": 1.896, "bond_order": 0.6, "charge": -0.82, "hydrogen_bonds_accepted": 1, "angle_from_the_leaving_atom": 112}, {"atoms": "Ge2–O8", "group": "OH", "length_ang": 1.997, "bond_order": 0.49, "charge": -0.91, "hydrogen_bonds_accepted": 1, "angle_from_the_leaving_atom": 97}, {"atoms": "Ge2–H10", "group": "H", "length_ang": 1.542, "bond_order": 0.89, "charge": -0.13, "angle_from_the_leaving_atom": 127}]}, {"point": "saddle 4", "what": "Between the two ends of its descents, Ge2–Ge4 breaks.", "unstable_mode_per_cm": "90i", "that_mode_mostly_changes": ["Ge2–Ge4"], "free_energy_at_25_C_kJ_per_mol": {"ωB97M-V": 147.5, "PBE0-D3(BJ)": 141.1, "r²SCAN-D4": 134.0, "LC-ωPBE-D3(BJ)": 161.5, "ωB97M-V in C-PCM": 148.9}, "energy_without_thermal_terms_by_ωB97M-V_kJ_per_mol": 97.8, "centre": "Ge2", "centre's_charge": 1.43, "centre's_neighbours": [{"atoms": "Ge2–Ge4", "group": "GeH₃, which leaves", "length_ang": 3.312, "bond_order": 0.19, "charge": -0.37}, {"atoms": "Ge2–O1", "group": "OH", "length_ang": 1.816, "bond_order": 0.71, "charge": -0.84, "hydrogen_bonds_accepted": 1, "angle_from_the_leaving_atom": 172}, {"atoms": "Ge2–O3", "group": "OH", "length_ang": 1.813, "bond_order": 0.71, "charge": -0.82, "hydrogen_bonds_accepted": 1, "angle_from_the_leaving_atom": 78}, {"atoms": "Ge2–O8", "group": "OH", "length_ang": 1.81, "bond_order": 0.72, "charge": -0.83, "hydrogen_bonds_accepted": 1, "angle_from_the_leaving_atom": 79}, {"atoms": "Ge2–H10", "group": "H", "length_ang": 1.521, "bond_order": 0.88, "charge": -0.08, "angle_from_the_leaving_atom": 79}]}, "intermediate 1", "saddle 2", "the products' complex"], "barrier_at_25_C_kJ_per_mol": {"ωB97M-V": 147.6, "PBE0-D3(BJ)": 141.1, "r²SCAN-D4": 134.0, "LC-ωPBE-D3(BJ)": 161.5, "ωB97M-V in C-PCM": 149.4}}, "net_reaction": {"about": "That bond's reaction with the neutral reagent, between separate molecules in the continuum with no explicit water, each at 1 mol/L but for water, which is pure. Against eight measured equilibria, ωB97M-V's net reactions are 28 kJ/mol (109%) too favourable for the four in which HF replaces a borate's OH, and 6 (47%) off on average for the rest.", "smiles": "O + [OH][GeH]([OH])[GeH3] >> [GeH4] + [OH][GeH]([OH])[OH]", "free_energy_at_25_C_kJ_per_mol": {"ωB97M-V": -21.0, "PBE0-D3(BJ)": -9.7, "r²SCAN-D4": -20.6, "LC-ωPBE-D3(BJ)": -18.1, "CCSD(T)": -17.3, "ωB97M-V in C-PCM": -26.0}, "energy_without_thermal_terms_by_ωB97M-V_kJ_per_mol": -4.1}, "other_saddles_or_held_points": {"about": "These are the structures' own B3LYP-D4 energies, with no thermal terms, above the reactants' complex. None is on the paths above.", "list": [{"between": ["an adduct", "a side reaction's product"], "is_a_saddle": true, "energy_kJ_per_mol": 100.6, "changing_bonds_ang": ["O–H 1.35", "Ge–O 2.67", "O–H 1.19", "O–H 1.24", "O–H 1.11"]}, {"between": ["the reactants' complex", "an adduct"], "is_a_saddle": true, "energy_kJ_per_mol": 100.7, "changing_bonds_ang": ["O–H 1.36", "Ge–O 2.69", "O–H 1.19", "O–H 1.24", "O–H 1.11"]}, {"between": ["intermediate 1", "an intermediate with the bond broken and a new group on the centre"], "is_a_saddle": true, "energy_kJ_per_mol": 151.8, "changing_bonds_ang": ["O–H 1.22", "O–H 1.20"]}, {"between": ["the reactants' complex", "an intermediate with the bond broken and a new group on the centre"], "is_a_saddle": true, "energy_kJ_per_mol": 168.3, "changing_bonds_ang": ["Ge–Ge 3.66"]}]}, "starts_in_the_search": 9065, "series": ["Ge–GeH₃, with H or OH on the centre, in which what changes is the number of OH groups on the centre", "GeH(OH)₂–GeH₃ with each etchant"], "structures_ang": {"the separate cluster": ["O -1.047 -1.792 -0.688", "Ge -0.960 -0.060 -0.128", "O -1.459 -0.061 1.626", "Ge 1.295 0.834 -0.391", "H -0.234 -2.281 -0.481", "H -2.161 0.590 -0.828", "H -0.713 -0.266 2.212", "H 1.329 2.286 0.114", "H 2.259 -0.032 0.440", "H 1.692 0.783 -1.876"], "the reactants' complex": ["O -0.246 -0.185 1.489", "Ge -1.141 0.796 0.240", "O 0.051 1.119 -1.100", "Ge -2.975 -0.610 -0.524", "O 2.351 2.198 -0.131", "O 0.781 -2.393 0.268", "O 1.888 1.273 2.403", "O 0.585 -1.319 -2.244", "H 0.498 0.335 1.889", "H -1.400 2.196 0.820", "H 0.248 0.283 -1.594", "H -3.570 -0.007 -1.808", "H -4.056 -0.679 0.569", "H -2.431 -2.019 -0.809", "H -0.206 -1.666 -2.685", "H 1.545 1.797 -0.549", "H 0.184 -3.135 0.451", "H 0.404 -1.628 0.775", "H 2.127 1.661 1.522", "H 1.634 2.030 2.952", "H 3.103 1.756 -0.554", "H 0.628 -1.802 -1.380"], "saddle 1": ["O 1.508 -0.629 0.470", "Ge 0.420 0.607 1.198", "O -1.295 0.454 0.654", "Ge -0.584 -2.246 2.685", "O 0.523 1.497 -2.354", "O -1.893 0.768 -1.981", "O 1.723 -0.750 -2.241", "O 0.965 1.988 0.140", "H 1.289 -1.469 0.926", "H 0.616 1.004 2.653", "H -1.741 -0.282 1.113", "H -0.626 -2.303 4.278", "H -2.145 -1.913 2.511", "H -0.750 -3.815 2.456", "H -0.476 1.242 -2.316", "H -2.558 1.467 -2.085", "H -1.786 0.641 -1.003", "H 1.714 -0.794 -1.250", "H 0.726 1.809 -1.403", "H 2.658 -0.733 -2.496", "H 0.676 2.854 0.470", "H 1.036 0.604 -2.425"], "intermediate 1": ["O 2.445 -0.368 0.161", "Ge 1.819 -1.649 1.299", "O 0.723 -2.718 0.393", "Ge -2.033 -1.199 -0.808", "O -0.132 1.510 -2.522", "O 0.977 1.700 -0.223", "O 1.003 -0.707 2.566", "O -0.815 1.176 1.571", "H 2.823 -0.735 -0.656", "H 2.945 -2.469 1.908", "H -0.082 -2.252 0.021", "H -2.050 -0.279 -2.132", "H -2.679 -0.037 0.109", "H -3.453 -1.857 -1.132", "H -0.872 0.870 -2.426", "H -0.547 2.338 -2.812", "H 0.247 1.586 0.475", "H 0.530 1.645 -1.149", "H 0.328 -0.073 2.229", "H 1.586 0.883 -0.115", "H -1.576 0.754 1.114", "H -1.185 1.880 2.128"], "saddle 2": ["O 0.052 0.190 -1.897", "Ge 1.567 0.383 -0.923", "O 1.718 2.134 -0.487", "Ge -0.056 -3.223 0.374", "O -0.313 3.090 1.058", "O -0.867 0.621 1.592", "O 1.191 -0.401 0.610", "O -2.252 -0.159 -0.458", "H 0.126 0.511 -2.810", "H 2.791 -0.111 -1.689", "H 2.101 2.673 -1.198", "H -0.108 -4.194 1.616", "H 0.424 -4.235 -0.736", "H -1.597 -3.166 0.024", "H 0.466 2.872 0.487", "H 0.042 3.603 1.800", "H -0.722 1.625 1.470", "H -1.524 0.339 0.864", "H 0.045 0.184 1.250", "H 0.762 -1.563 0.503", "H -1.490 -0.051 -1.080", "H -2.357 -1.121 -0.368"], "the products' complex": ["O 0.574 -0.669 2.791", "Ge 1.077 -1.160 1.158", "O 1.779 0.359 0.459", "Ge 1.107 -0.990 -3.102", "O -0.039 2.278 -0.295", "O -2.037 0.501 0.054", "O -0.327 -1.661 0.179", "O -1.950 0.378 2.791", "H -0.331 -0.260 2.812", "H 2.093 -2.290 1.208", "H 2.275 0.178 -0.358", "H 1.668 -0.712 -4.509", "H 0.223 0.188 -2.661", "H 0.275 -2.283 -3.129", "H 0.656 1.642 0.006", "H -0.039 2.985 0.369", "H -1.402 1.238 -0.149", "H -2.792 0.608 -0.544", "H -0.987 -0.933 0.069", "H 2.277 -1.155 -2.115", "H -2.106 0.477 1.821", "H -1.993 1.279 3.146"], "saddle 3": ["O 1.371 -0.523 1.547", "Ge 0.864 0.175 -0.205", "O -0.153 -1.385 -0.443", "Ge 3.009 0.094 -1.352", "O -2.470 1.190 -0.864", "O -0.910 -0.107 2.907", "O -2.362 -0.622 0.739", "O -0.151 0.989 -1.801", "H 1.709 -1.431 1.506", "H 0.281 1.391 0.540", "H -0.413 -1.466 -1.375", "H 3.958 -0.918 -0.676", "H 2.807 -0.322 -2.824", "H 3.682 1.482 -1.330", "H -2.540 2.066 -0.452", "H -2.462 0.318 0.018", "H -0.027 -0.327 2.487", "H -1.509 1.138 -1.319", "H -1.949 -0.353 1.617", "H -1.591 -1.098 0.291", "H -0.108 0.474 -2.621", "H -1.036 -0.764 3.609"], "intermediate 2": ["O 1.316 -0.451 1.528", "Ge 0.853 0.255 -0.260", "O -0.185 -1.319 -0.467", "Ge 3.050 0.057 -1.291", "O -2.570 1.228 -0.900", "O -0.947 -0.130 2.855", "O -2.302 -0.722 0.761", "O -0.093 1.017 -1.846", "H 1.654 -1.359 1.494", "H 0.290 1.477 0.494", "H -0.446 -1.412 -1.397", "H 3.862 -1.079 -0.634", "H 2.912 -0.241 -2.799", "H 3.841 1.372 -1.131", "H -2.649 2.125 -0.541", "H -2.508 0.120 0.210", "H -0.043 -0.304 2.437", "H -1.655 1.186 -1.324", "H -1.882 -0.440 1.658", "H -1.472 -1.101 0.246", "H 0.015 0.500 -2.660", "H -1.042 -0.778 3.569"], "saddle 4": ["O 2.284 0.194 -0.402", "Ge 1.003 0.624 0.812", "O 0.359 -1.063 0.972", "Ge -1.589 1.044 2.830", "O -1.427 0.253 -2.126", "O -0.385 -1.944 -1.360", "O 1.942 -1.639 -2.347", "O -0.054 1.673 -0.217", "H 2.919 0.912 -0.548", "H 1.677 1.293 2.001", "H -0.382 -0.988 1.611", "H -2.197 2.388 2.208", "H -2.998 0.409 3.221", "H -1.276 1.664 4.265", "H -2.377 0.343 -1.954", "H -0.885 -1.112 -1.717", "H -0.156 -1.695 -0.401", "H 2.549 -2.384 -2.217", "H 0.534 -1.930 -1.833", "H 2.190 -0.963 -1.662", "H -0.751 2.083 0.326", "H -0.980 0.838 -1.462"]}, "run_times": ["search by a learned potential (OrbMol-v2) plus a model of solvation, 2 runs (12 to 22 atoms): 287 to 888 s each on 16 vCPUs (AMD EPYC, Intel Xeon).", "convergence of saddles, with the descents to their ends, by B3LYP-D4 in C-PCM water, in PySCF, 9 runs (22 atoms): 74 to 911 s each on 8 vCPUs (AMD EPYC, Intel Xeon).", "relaxation of the lowest candidates by B3LYP-D4 in C-PCM water, in PySCF, 4 runs (22 atoms): 328 to 439 s each on 8 vCPUs (AMD EPYC, Intel Xeon).", "vibrations by B3LYP-D4 in C-PCM water, in PySCF, 8 runs (22 atoms): 398 to 575 s each on 16 vCPUs (AMD EPYC, Intel Xeon).", "search by a learned potential (OrbMol-v2) plus a model of solvation, 4 runs (3 to 10 atoms): 10 to 240 s each on 4 vCPUs (AMD EPYC).", "relaxation of the lowest candidates by B3LYP-D4 in C-PCM water, in PySCF, 5 runs (3 to 12 atoms): 17 to 159 s each on 4 vCPUs (AMD EPYC).", "vibrations by B3LYP-D4 in C-PCM water, in PySCF, 5 runs (3 to 12 atoms): 7 to 235 s each on 4 vCPUs (AMD EPYC, Intel Xeon).", "def2-TZVPD single points in PySCF, in four functionals in SMD water, and in ωB97M-V also in C-PCM and a vacuum, 13 runs (3 to 22 atoms): 18 to 787 s each on 4 vCPUs (AMD EPYC, Intel Xeon)."]}